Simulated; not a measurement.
{"formula": "YRuAl3", "space_group": "Pm-3m", "property": "plasma frequency and Fermi velocity", "method": {"name": "r²SCAN", "program": "The DFT code and BoltzTraP2 26.3.1", "known_error": "In our tests on 28 metals, its plasma frequencies missed the measured ones by 13% in the median and were mostly too high, most of all in the magnets Fe and FeSn, at 1.7 and 2.6 times the measured."}, "notes": ["BoltzTraP2 interpolated the bands from 44 irreducible k-points. The sums over the Fermi surface are at 300 K, without spin–orbit coupling. The plasma frequency is Drude's, unscreened. All electrons are taken to have one mean free path λ, which isn't calculated. Correlations that make electrons heavier are left out."], "values": {"plasma_frequency_eV": 3.76, "rms_fermi_velocity_1e5_m_per_s": 5.26, "resistivity_times_mean_free_path_1e-16_ohm_m2": 19.0}, "structure": {"cell": {"a": 6.411}, "sites": [["Y", "3c", 0, 0.5, 0.5], ["Ru", "3d", 0.5, 0, 0], ["Al", "1b", 0.5, 0.5, 0.5], ["Al", "8g", 0.2089, 0.2089, 0.2089]], "relaxed_in": "r²SCAN", "starting_structure": "a calculated one from the Alexandria database"}, "ground_state": {"method": "r²SCAN", "program": "dft", "energy_above_hull_meV_per_atom": 67, "magnetic_order": "none"}, "notes_on_the_results": {"notes": ["On their own k-mesh, these sums have 0.34 states per eV and atom at the Fermi level."]}, "run_times": {"this_property": ["r²SCAN single point with band energies (15 atoms, 256 k-points, bands at 20 k-points): 12 s on 4 vCPUs (Intel Xeon).", "r²SCAN single point with band energies, 2 runs (15 atoms, 256 k-points): 4 s (bands at 44 k-points) and 38 s (bands at 320 k-points) on 16 vCPUs.", "BoltzTraP2, band interpolation and Boltzmann transport, 2 runs (15 atoms, 6 bands): 2 s (20 irreducible k-points) and 3 s (44 irreducible k-points) on 4 vCPUs (Intel Xeon).", "Together these used 12 vCPU-minutes."]}}